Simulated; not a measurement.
{"formula": "LuGaF6", "space_group": "Fm-3m", "property": "orbital make-up of the electronic states", "method": {"name": "r²SCAN, with Löwdin's projections of the states", "program": "our DFT code", "known_error": "In our tests on 61 crystals, our DFT code and VASP agreed within 0.05 eV on a centre and 1 point on a share nine times in ten, but another choice of orbitals often changes a share by 10 to 60% of itself, and typically moves a centre by 0.1 eV, or by 0.3 for an early metal's d and 0.7 for a metal's p."}, "notes": ["Our DFT code projects the states on free atoms' orbitals, made orthogonal by Löwdin's method, and our own script averages over energy, so counts and shares are approximate.", "A shell's centre is the mean energy of the middle 80% of its filled states, over all its element's atoms, and its marks are the means around their 10% and 90% points. Its count includes its share of the bonds, so a formally empty shell has one too.", "What a shell has below the lowest energy that is counted, as in the 2s bands of N, O and F, is left out, so its count can be short.", "Energies are from the valence-band top, and states are counted down to −12 eV, or −17 for Ga 4s. A shell may have gaps between its marks, so its centre is a mean and needn't be a level. Weight in a distant band can pull a mark far out, and the centre too.", "The shares of the highest filled and the lowest empty state are means over any states that are degenerate with them. Those within 0.3 eV can differ, since a flatter band nearby can outweigh that state.", "The d shell of Lu is wide enough to take in part of the neighbours' states, so its weight in the filled states can be too high.", "r²SCAN puts Lu's filled 4f levels too high, so their centre is too shallow, and their share of the highest filled states can be too high.", "These states are calculated without spin–orbit coupling, which would split Lu 4f.", "The remaining notes are on the crystal's structure and ground state.", "The gap of a halide in r²SCAN is typically 25 to 35% too narrow, by our tests."], "caution": "Some of these results are doubtful; see the notes after them.", "values": {"filled_shells": {"Lu 5d": {"electrons_per_atom": 0.9, "centre_eV": -2.52, "lower_mark_eV": -4.3, "upper_mark_eV": -1.6}, "Lu 4f": {"electrons_per_atom": 14.0, "centre_eV": -0.29, "lower_mark_eV": -1.1, "upper_mark_eV": -0.1}, "Ga 4s": {"electrons_per_atom": 0.4, "centre_eV": -5.69, "lower_mark_eV": -5.9, "upper_mark_eV": -5.5}, "Ga 4p": {"electrons_per_atom": 0.5, "centre_eV": -3.68, "lower_mark_eV": -4.1, "upper_mark_eV": -2.0}, "F 2p": {"electrons_per_atom": 5.6, "centre_eV": -2.03, "lower_mark_eV": -4.2, "upper_mark_eV": -0.9}}, "shares_within_0.3_eV_of_the_valence_band_top_percent": {"Lu 4f": 86, "F 2p": 14}, "shares_within_0.3_eV_of_the_conduction_band_bottom_percent": {"Ga 4s": 27, "F 2p": 4, "Ga 4p": 1, "the rest": 67}, "shares_of_the_highest_filled_state_percent": {"Lu 4f": 75, "F 2p": 24, "the rest": 1}, "shares_of_the_lowest_empty_state_percent": {"Ga 4s": 27, "F 2p": 2, "the rest": 71}}, "structure": {"cell": {"a": 8.024}, "sites": [["Lu", "4a", 0, 0, 0], ["Ga", "4b", 0.5, 0.5, 0.5], ["F", "24e", 0.2651, 0, 0]], "relaxed_in": "r²SCAN", "starting_structure": "a calculated one from the Alexandria database"}, "ground_state": {"method": "r²SCAN", "program": "our DFT code", "energy_above_hull_meV_per_atom": 32, "magnetic_order": "none"}, "notes_on_the_results": {"notes": ["The rest of the states lies in shells that aren't named, such as most elements' outer s, or in no orbital, as between the atoms. At the conduction-band bottom it is so large that the named shells are a poor description. Most metals' empty p shells aren't projected on, so their neighbours' counts and shares take in part of that weight."]}, "run_times": {"this_property": ["Our DFT code, r²SCAN single point with density of states (8 atoms, 6×6×6 k-mesh, 12×12×12 k-mesh for the density of states): 10 s on 4 vCPUs (Intel Xeon)."]}}